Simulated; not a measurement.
{"formula": "C24H24N10O2Pd", "space_group": "P-1", "property": "band gap", "method": {"name": "HSE06, without phonons or spin–orbit coupling, but for the values that name the coupling", "program": "dft", "known_error": ""}, "notes": ["If this gap lies between the filled and the empty d levels of Pd, excitations within that shell can absorb light far below it.", "Coordinates of k are in the reciprocal axes of the conventional cell."], "structure": {"cell": {"a": 7.714, "b": 8.441, "c": 9.618, "alpha": 74.18, "beta": 70.87, "gamma": 87.4}, "sites": [["Pd", "1a", 0, 0, 0], ["C", "2i", 0.1734, 0.7389, 0.4507], ["C", "2i", 0.1925, 0.9791, 0.2237], ["C", "2i", 0.2117, 0.9062, 0.377], ["C", "2i", 0.2321, 0.5761, 0.1007], ["C", "2i", 0.2455, 0.4493, 0.223], ["C", "2i", 0.245, 0.7629, 0.6575], ["C", "2i", 0.2729, 0.0029, 0.4498], ["C", "2i", 0.2855, 0.9308, 0.5938], ["C", "2i", 0.3323, 0.1752, 0.9883], ["C", "2i", 0.3688, 0.7007, 0.0321], ["C", "2i", 0.486, 0.3032, 0.9109], ["C", "2i", 0.4884, 0.4336, 0.7845], ["O", "2i", 0.2246, 0.3331, 0.6004], ["N", "2i", 0.0563, 0.9248, 0.1939], ["N", "2i", 0.1926, 0.6674, 0.5867], ["N", "2i", 0.2229, 0.1518, 0.9152], ["N", "2i", 0.3218, 0.0968, 0.1323], ["N", "2i", 0.382, 0.4447, 0.2808], ["H", "2i", 0.0301, 0.1636, 0.7186], ["H", "2i", 0.1153, 0.5777, 0.0611], ["H", "2i", 0.1287, 0.6582, 0.3972], ["H", "2i", 0.1427, 0.3486, 0.2781], ["H", "2i", 0.1987, 0.4463, 0.6094], ["H", "2i", 0.2568, 0.2188, 0.8035], ["H", "2i", 0.2568, 0.7018, 0.7687], ["H", "2i", 0.2984, 0.3516, 0.4918], ["H", "2i", 0.3107, 0.1321, 0.3925], ["H", "2i", 0.3281, 1.0027, 0.6556], ["H", "2i", 0.3658, 0.8025, 0.9359], ["H", "2i", 0.3812, 0.4421, 0.7332]], "relaxed_in": "r²SCAN+rVV10", "starting_structure": "a measured one from the Crystallography Open Database"}, "values": {"band_gap_eV": 2.94, "gap_type": "indirect, but nearly direct", "valence_top_at": "zone-boundary point k = (0.5, 0.5, 0.5)", "conduction_bottom_at": "zone-boundary point k = (0, 0.5, 0)", "least_direct_gap_eV": 2.95, "least_direct_gap_at": "zone-boundary point k = (0, 0.5, 0)", "band_gap_with_spin_orbit_eV": 2.92}, "ground_state": {"method": "r²SCAN+rVV10", "program": "dft", "energy_above_hull_meV_per_atom": 188, "band_gap_eV": 1.97, "magnetic_order": "none"}, "notes_on_the_results": {"notes": ["The gap with spin–orbit coupling is HSE06's, less the 0.02 eV that the coupling takes from the gap in r²SCAN on this structure."]}, "run_times": {"this_property": ["HSE06 single point with band energies (61 atoms, 18 k-points, bands at 7 k-points): 50 s on 32 vCPUs (Intel Xeon).", "r²SCAN single point, 2 runs (61 atoms): 6 s (18 k-points) and 35 s (80 k-points) on 16 vCPUs.", "r²SCAN single point with band energies, 2 runs (61 atoms, 18 k-points): 24 s (bands at 29 k-points) and 35 s (bands at 76 k-points) on 16 vCPUs (Intel Xeon).", "r²SCAN+SOC single point with band energies (61 atoms, 18 k-points, with a search for the band edges over many further k-points): 35 s on 16 vCPUs (Intel Xeon).", "Together these used 63 vCPU-minutes.", "Of these, the runs added for a study of the band edges with spin–orbit coupling (methods run: r²SCAN, r²SCAN+SOC) used 36 vCPU-minutes.", "A calculation may also rest on runs that weren't added for it."]}}